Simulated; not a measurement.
{"formula": "SrIn(BF4)F2", "space_group": "P1", "property": "dielectric response", "method": {"name": "r²SCAN perturbation theory for the field, and r²SCAN+rVV10 finite displacements for the vibrations, at 0 K", "program": "dft", "known_error": "In our tests against measurements, in r²SCAN, electronic permittivities of main-group and closed-shell compounds were typically 4% too high (65 crystals), and static ones under 20 were 4% off (85, mostly measured at room temperature)."}, "notes": ["The indices and the reflectance, at normal incidence, hold well below the gap and above the vibrations, and the polarisability is by Clausius and Mossotti's relation. A single permittivity is a mean over directions, and the single index and the reflectance follow from the mean electronic permittivity. The principal indices are listed lowest first, and the birefringence is their spread.", "Tensors have x along a and y in the plane of a and b, and a Born tensor is that of the atom at its site's listed position, with a row for each direction of the field. An element's sites are numbered in the structure's order.", "The listed frequencies are harmonic, at Γ and transverse, with each degenerate set given once. Stability away from Γ wasn't calculated.", "The static permittivity is for a cell that keeps its shape, so it leaves out any part from a piezoelectric strain.", "The remaining notes are on the crystal's structure and ground state.", "The gap of a halide in r²SCAN+rVV10 is typically 25 to 35% too narrow, by our tests."], "caution": "The crystal's structure or ground state is in some doubt; see the notes after the results.", "structure": {"cell": {"a": 4.458, "b": 4.981, "c": 7.301, "alpha": 77.49, "beta": 75.35, "gamma": 77.27}, "sites": [["Sr", "1a", 0, 0, 0], ["In", "1a", 0.6088, 0.6736, 0.6306], ["B", "1a", 0.2712, 0.3758, 0.2059], ["F", "1a", 0.1149, 0.6022, 0.296], ["F", "1a", 0.2186, 0.4452, 0.0139], ["F", "1a", 0.154, 0.1328, 0.2919], ["F", "1a", 0.5691, 0.8795, 0.9138], ["F", "1a", 0.5938, 0.3318, 0.1966], ["F", "1a", 0.9627, 0.3489, 0.7319]], "relaxed_in": "r²SCAN+rVV10", "starting_structure": "a calculated one from the Alexandria database"}, "values": {"static_permittivity": 6.67, "electronic_permittivity": 2.37, "ionic_permittivity": 4.3, "refractive_index": 1.54, "principal_refractive_indices": [1.52, 1.534, 1.569], "birefringence": 0.049, "reflectance_below_the_gap": 0.045, "electronic_polarisability_Å3_per_formula_unit": 11.3, "static_permittivity_tensor": [[6.78, 1.03, -0.54], [1.03, 6.78, 0.63], [-0.54, 0.63, 6.46]], "electronic_permittivity_tensor": [[2.44, -0.04, -0.01], [-0.04, 2.37, 0.03], [-0.01, 0.03, 2.32]], "born_charges_e": [{"site": "Sr", "mean": 2.52, "tensor": [[2.59, -0.15, 0.02], [-0.06, 2.54, -0.1], [0.08, -0.04, 2.42]]}, {"site": "In", "mean": 1.46, "tensor": [[1.43, -0.41, 0.37], [-0.42, 1.42, 0.07], [0.29, 0.06, 1.52]]}, {"site": "B", "mean": 2.47, "tensor": [[2.34, -0.07, -0.06], [-0.1, 2.53, -0.02], [0.03, 0.15, 2.54]]}, {"site": "F1", "mean": -1.01, "tensor": [[-0.71, 0.27, 0.17], [0.24, -1.2, -0.29], [0.2, -0.4, -1.12]]}, {"site": "F2", "mean": -1.03, "tensor": [[-0.73, -0.07, -0.1], [-0.03, -0.89, 0.14], [-0.22, 0.08, -1.47]]}, {"site": "F3", "mean": -0.93, "tensor": [[-0.81, -0.29, 0.05], [-0.27, -1.09, 0.22], [0.04, 0.2, -0.9]]}, {"site": "F4", "mean": -1.26, "tensor": [[-1.41, -0.13, -0.2], [-0.19, -1.06, -0.54], [-0.24, -0.43, -1.32]]}, {"site": "F5", "mean": -0.95, "tensor": [[-1.36, 0.23, 0.11], [0.23, -0.76, -0.09], [0.1, -0.12, -0.73]]}, {"site": "F6", "mean": -1.26, "tensor": [[-1.35, 0.61, -0.36], [0.6, -1.48, 0.62], [-0.28, 0.49, -0.95]]}], "infrared_active_frequencies_cm-1": [44, 62, 81, 84, 99, 105, 110, 140, 154, 167, 177, 197, 218, 305, 351, 376, 387, 516, 531, 538, 774, 975, 1082, 1114], "permittivity_that_each_adds": [0.89, 0.31, 0.17, 0.42, 0.09, 0.17, 0.23, 0.27, 0.09, 0.06, 0.3, 0.33, 0.27, 0.18, 0.01, 0.01, 0.25, 0.0, 0.01, 0.0, 0.0, 0.08, 0.07, 0.07], "other_optical_frequencies_cm-1": [], "highest_polar_longitudinal_frequency_cm-1": 1162}, "ground_state": {"method": "r²SCAN+rVV10", "program": "dft", "energy_above_hull_meV_per_atom": 127, "magnetic_order": "none"}, "notes_on_the_results": {"notes": ["Light that passes straight through the layers has indices of 1.532 and 1.567, which differ by 0.036.", "For a field straight across the layers the static permittivity is 6.46. Of the 4.30 that the ions add to the mean permittivity, 0.89 comes from the vibration at 44 cm⁻¹ (kinetic energy 63% In and 26% F) and 0.42 from that at 84 cm⁻¹ (51% F and 38% In). The polar vibrations' mean frequency, weighted by what each adds and taken over inverse squares, is 78 cm⁻¹.", "The lowest optical vibration's kinetic energy is 63% In and 26% F, and the highest one's 80% B and 20% F.", "The remaining notes are on the crystal's structure and ground state.", "The crystal's relaxation moved far from the starting structure."]}, "run_times": {"this_property": ["r²SCAN+rVV10 finite-difference Γ-point phonons with their ground state (9 atoms, 75 k-points): 1.9 min on 16 vCPUs (Intel Xeon).", "r²SCAN DFPT permittivity and Born charges with their ground state (9 atoms, 75 k-points, further k-points of its own for the field's response): 21 s on 16 vCPUs (Intel Xeon).", "Together these used 36 vCPU-minutes."]}}